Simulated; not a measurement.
{"formula": "Ca5Pb9MnSi9O33", "space_group": "P-6", "property": "orbital make-up of the electronic states", "method": {"name": "r²SCAN+U (U = 1.7 eV on Mn), with Löwdin's projections of the states", "program": "our DFT code", "known_error": "In our tests on eleven compounds of Cr to Ni, VASP's U, which acts on other orbitals than our DFT code's, gave the d states 1 to 9 points more of the valence edge, in one made the lowest empty state another band's, and moved the d states' centre up by up to 0.4 eV and the anion's p down by up to 0.6 in the five where those were compared, while another choice of orbitals often changes a share by 10 to 60% of itself."}, "notes": ["Our DFT code projects the states on free atoms' orbitals, made orthogonal by Löwdin's method, and our own script averages over energy, so counts and shares are approximate.", "A shell's centre is the mean energy of the middle 80% of its filled states, over all its element's atoms, and its marks are the means around their 10% and 90% points. Its count includes its share of the bonds, so a formally empty shell has one too.", "What a shell has below the lowest energy that is counted, as in the 2s bands of N, O and F, is left out, so its count can be short.", "Energies are from the valence-band top, and states are counted down to −12 eV, or −17 for Pb 6s. A shell may have gaps between its marks, so its centre is a mean and needn't be a level. Weight in a distant band can pull a mark far out, and the centre too.", "The U lowers the filled states of the shell that it acts on and raises the empty ones, so these figures depend on its size.", "The shares of the highest filled and the lowest empty state are means over any states that are degenerate with them. Those within 0.3 eV can differ, since a flatter band nearby can outweigh that state.", "The rest of the states lies in shells that aren't named, such as most elements' outer s, or in no orbital, as between the atoms. Most metals' empty p shells aren't projected on, so their neighbours' counts and shares take in part of that weight.", "The empty d shell of Ca is projected on for the shares, and not for the counts.", "The d shell of Ca is wide enough to take in part of the neighbours' states, so its weight in the filled states can be too high.", "These states are calculated without spin–orbit coupling, which would split Pb 6p.", "The remaining notes are on the crystal's structure and ground state.", "In our tests on oxides of divalent Mn or Ni, the gap in r²SCAN with a U was mostly too narrow, by up to 1.8 eV.", "With spin–orbit coupling a gap in r²SCAN+U is usually too narrow, so it needn't be nearer the real one than the gap without.", "r²SCAN+U can choose the wrong magnetic order, or give one to a crystal that really has none."], "caution": "The crystal's structure or ground state is in some doubt; see the notes after the results.", "structure": {"cell": {"a": 9.834, "c": 10.154}, "sites": [["Ca", "1a", 0, 0, 0], ["Ca", "2g", 0, 0, 0.3387], ["Ca", "2h", "1/3", "2/3", 0.3217], ["Pb", "3k", 0.4159, 0.07, 0.5], ["Pb", "6l", 0.3984, 0.3324, 0.1768], ["Mn", "1c", "1/3", "2/3", 0], ["Si", "3k", 0.0771, 0.7191, 0.5], ["Si", "6l", 0.0505, 0.3115, 0.1487], ["O", "3j", 0.2921, 0.0352, 0], ["O", "3k", 0.0092, 0.8361, 0.5], ["O", "3k", 0.1914, 0.4609, 0.5], ["O", "6l", 0.02, 0.5974, 0.3746], ["O", "6l", 0.0699, 0.87, 0.1687], ["O", "6l", 0.1805, 0.4932, 0.151], ["O", "6l", 0.3511, 0.0912, 0.2545]], "relaxed_in": "r²SCAN+U (U = 1.7 eV on Mn)", "starting_structure": "a calculated one from the Materials Project"}, "values": {"filled_shells": {"Pb 6s": {"electrons_per_atom": 1.8, "centre_eV": -6.07, "lower_mark_eV": -8.4, "upper_mark_eV": -1.3}, "Pb 6p": {"electrons_per_atom": 1.0, "centre_eV": -3.49, "lower_mark_eV": -5.8, "upper_mark_eV": -1.5}, "Mn 3d": {"electrons_per_atom": 5.2, "centre_eV": -1.68, "lower_mark_eV": -4.1, "upper_mark_eV": 0.0}, "Si 3p": {"electrons_per_atom": 0.9, "centre_eV": -4.81, "lower_mark_eV": -7.1, "upper_mark_eV": -2.8}, "O 2p": {"electrons_per_atom": 5.1, "centre_eV": -3.29, "lower_mark_eV": -6.3, "upper_mark_eV": -1.5}}, "shares_within_0.3_eV_of_the_valence_band_top_percent": {"Mn 3d": 52, "O 2p": 40, "Si 3p": 1, "Pb 6p": 1, "Pb 6s": 1, "the rest": 4}, "shares_within_0.3_eV_of_the_conduction_band_bottom_percent": {"Pb 6p": 71, "O 2p": 16, "Pb 6s": 2, "Ca 3d": 1, "Si 3p": 1, "the rest": 9}, "shares_of_the_highest_filled_state_percent": {"Mn 3d": 51, "O 2p": 42, "Pb 6s": 1, "Si 3p": 1, "Pb 6p": 1, "Ca 3d": 1, "the rest": 4}, "shares_of_the_lowest_empty_state_percent": {"Pb 6p": 69, "O 2p": 15, "Pb 6s": 4, "Ca 3d": 1, "Si 3p": 1, "the rest": 9}, "other_spins_edge_below_the_valence_band_top_eV": 0.84, "other_spins_edge_above_the_conduction_band_bottom_eV": 0.01, "top_and_bottom_have_opposite_spins": true}, "ground_state": {"method": "r²SCAN+U", "program": "our DFT code", "energy_above_hull_meV_per_atom": 0, "magnetic_order": "ferromagnetic", "kind_of_order_is_decided_in_this_method": false}, "notes_on_the_results": {"notes": ["The remaining notes are on the crystal's structure and ground state.", "The magnetic order is undecided, since the lowest states are too close to rank with confidence. The spins lie 9.8 Å or more apart and hardly couple, so they would be paramagnetic at all but the lowest temperatures.", "The ground state's band edges weren't searched for again with spin–orbit coupling, so its gap with that may be too wide."]}, "run_times": {"this_property": ["Our DFT code, r²SCAN+U single point with density of states, 2 runs (57 atoms, 3×3×3 k-mesh, 294-point k-mesh for the density of states, spin-polarised): 8.4 to 8.9 min each on 16 vCPUs (AMD EPYC).", "Of these, the runs added for the analysis of the shells (methods run: r²SCAN+U) used 2.4 vCPU-hours.", "Of these, the runs added for the analysis of the band edges (methods run: r²SCAN+U) used 2.2 vCPU-hours.", "A calculation may also rest on runs that weren't added for it."]}}